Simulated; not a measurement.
{"formula": "Pb2PdCl6", "space_group": "P2_1/c", "property": "effective masses", "method": {"name": "r²SCAN+rVV10 without spin–orbit coupling or phonons, as the bare bands' conductivity masses, averaged over each edge's carriers at 300 K", "program": "The DFT code and BoltzTraP2 26.3.1"}, "notes": ["A carrier's mass is the harmonic mean over directions.", "The distance to the next band is the least at one k-point, among the states within 0.1 eV of the edge.", "Spin–orbit coupling on its heavy atoms can change the masses markedly.", "Coordinates of k are in the reciprocal axes of the conventional cell.", "The remaining notes are on the crystal's structure and ground state.", "In our tests on compounds of Rh, Ir, Pd, Pt or Au with oxygen or a halogen, the gap in r²SCAN+rVV10 was typically 30 to 50% narrower than HSE06's, which may itself be too wide."], "caution": "Some of these results are doubtful; see the notes after them.", "structure": {"cell": {"a": 8.964, "b": 6.192, "c": 8.146, "beta": 90.85}, "sites": [["Pb", "4e", 0.2785, 0.0508, 0.6208], ["Pd", "2a", 0, 0, 0], ["Cl", "4e", 0.0487, 0.1923, 0.3483], ["Cl", "4e", 0.2457, 0.6106, 0.4717], ["Cl", "4e", 0.4385, 0.1369, 0.3282]], "relaxed_in": "r²SCAN+rVV10", "starting_structure": "a calculated one from the Materials Project"}, "values": {"electron_mass_mₑ": 5.0, "electron_masses_by_direction_mₑ": {"at 2° from c": 3.3, "along b": 4.0, "at 2° from the normal to the bc plane": 17}, "electron_density_of_states_mass_mₑ": 9.5, "effective_density_of_conduction_states_at_300_K_per_cm3": 7.3e+20, "conduction_bottom_at": "zone-boundary point k = (0.5, 0.5, 0)", "distance_to_the_next_conduction_band_eV": 0.0, "hole_mass_mₑ": 4.7, "hole_masses_by_direction_mₑ": {"at 3° from the normal to the ab plane": 2.3, "along b": 5.8, "at 3° from a": 44}, "hole_density_of_states_mass_mₑ": 7.1, "effective_density_of_valence_states_at_300_K_per_cm3": 4.8e+20, "valence_top_at": "zone-boundary point k = (0.5, 0, 0)", "distance_to_the_next_valence_band_eV": 0.18}, "ground_state": {"method": "r²SCAN+rVV10", "program": "dft", "energy_above_hull_meV_per_atom": 4, "magnetic_order": "none"}, "notes_on_the_results": {"notes": ["Two bands meet at the conduction bottom.", "The gap of these bands, 1.60 eV, is well under HSE06's, 2.87, so their edges may be other states than the real ones, or have other shapes."], "on_the_method": {"known_error": "We have no test on bands as narrow as its electrons' and holes', whose masses depend strongly on the functional, and whose real carriers often hop as small polarons."}}, "run_times": {"this_property": ["r²SCAN+rVV10 single point with band energies, 6 runs (18 atoms, 24 k-points): from 9 s (bands at 19 k-points) to 33 s (bands at 320 k-points) on 16 vCPUs (AMD EPYC), summing to 2.4 min.", "r²SCAN+rVV10 single point with band energies (18 atoms, 24 k-points, bands at 2 k-points): 17 s on 4 vCPUs (AMD EPYC).", "BoltzTraP2, band interpolation and Boltzmann transport (18 atoms, 4 bands, 553 irreducible k-points): 15 s on 4 vCPUs (AMD EPYC).", "Together these used 40 vCPU-minutes."]}}